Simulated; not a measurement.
{"formula": "Zr2AlC", "space_group": "R-3m", "property": "electric field gradients and quadrupole couplings", "method": {"name": "r²SCAN", "program": "dft", "known_error": "In our tests on 74 crystals, 83 quadrupole couplings of various elements lay typically 10% from the measured ones, and within 25% four times in five, though small ones can be far off."}, "notes": ["The gradients are for atoms at rest. Vzz is the tensor's principal value of largest size. A coupling is the size of eQVzz/h, for the isotope's tabulated quadrupole moment Q (Stone, IAEA, INDC(NDS)-0833, 2021)."], "caution": "Some of these results are doubtful; see the notes after them.", "values": {"sites": {"Zr": {"Vzz_1e21_V_per_m2": 4.53, "asymmetry": 0.0, "isotope": "91Zr", "quadrupole_coupling_size_MHz": 19.3, "highest_NQR_line_MHz": 5.78}, "Al": {"Vzz_1e21_V_per_m2": -5.64, "asymmetry": 0.0, "Vzz_axis": "along c", "isotope": "27Al", "quadrupole_coupling_size_MHz": 20.0, "highest_NQR_line_MHz": 6.0}, "C": {"Vzz_1e21_V_per_m2": 0.06, "asymmetry": 0.0}}}, "structure": {"cell": {"a": 3.316, "c": 21.796}, "sites": [["Zr", "6c", 0, 0, 0.2249], ["Al", "3a", 0, 0, 0], ["C", "3b", 0, 0, 0.5]], "relaxed_in": "r²SCAN", "starting_structure": "a calculated one from the Alexandria database"}, "ground_state": {"method": "r²SCAN", "program": "dft", "energy_above_hull_meV_per_atom": 74, "magnetic_order": "none"}, "notes_on_the_results": {"notes": ["By Löwdin's projections, Al's p orbital along the axis of Vzz holds 1.06 electrons, and the two across it 0.66 each on average. These counts move charge from anions to cations, so they compare only between sites with like neighbours, and to about 0.03 electron. In our tests such counts followed large changes of a gradient, but not always those of about 10%.", "At Zr and C, a coarser mesh of k-points may change the gradient by up to a quarter, or by 0.04 × 10²¹ V/m² where it is small.", "The remaining notes are on the crystal's structure and ground state.", "Another structure of this formula, one from the Materials Project in space group P6_3/mmc, lies 26 meV per atom below the crystal."]}, "run_times": {"this_property": ["r²SCAN single point with electric field gradients (4 atoms, 17,150 k-points): 13 s on 16 vCPUs (AMD EPYC).", "r²SCAN single point with electric field gradients (4 atoms, 6,250 k-points): 15 s on 4 vCPUs (AMD EPYC).", "r²SCAN single point (4 atoms, 3,200 k-points): 16 s on 4 vCPUs (AMD EPYC).", "Together these used 5.5 vCPU-minutes."]}}